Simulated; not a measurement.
{"fragment": "CH3CH", "formula": "C2H4", "face": "Ni₂Al₃(10-11)", "about": "Part of a network of reactions for the thermal atomic layer deposition of Ni2Al3 on itself. The slab was cut from the crystal at rev-vdW-DF2's lattice (a = 4.023, c = 4.895 Å), and is 8.5 Å thick, with its lowest 56% of atoms held and Al outermost. In rev-vdW-DF2 it had the lowest surface energy of 27 endings of 9 low-index faces that aren't polar, each in its smallest cell, at chemical potentials midway between those of the film's equilibria with its two neighbouring solids. In rev-vdW-DF2's tests of this slab with Cl, CO and an adatom, a finer k-mesh than the energies' moved an energy of adsorption by up to 0.01 eV (0.9%), a wider cell (where the site was the same) by 0.01 eV (0.9%), and more held layers by 0.04 eV (2.9%), where the percentages are of those energies' mean size.", "method": "Plane-wave PAW DFT. rev-vdW-DF2 made the structures and vibrations, from starts that learned potentials proposed, and r²SCAN+rVV10, optB88-vdW and RPBE are single points on those structures. optB88-vdW is close kin to rev-vdW-DF2, so their agreement shows little, and RPBE has no dispersion, so it binds large fragments too weakly. A star marks what is adsorbed. Each fragment is alone in its cell on a clean face, where a film that grows is crowded and rough. Energies are electronic, with no zero-point energy unless they say so. The slab is Al60Ni30, with its lowest 50 atoms held, in a cell of 1.21 nm² by 25 Å, with a dipole correction. Its k-mesh is 2×2 shifted for structures and 3×3 for energies, which are extrapolated from a Gaussian smearing of 0.2 eV. Each energy had a search for lower electronic states. rev-vdW-DF2's also tested for a magnet, and the other methods have spin only where it found one. Free molecules and solids were relaxed in rev-vdW-DF2 too, in cells and meshes of their own, and each method has one cutoff for them and the slab. Atoms count as bonded within 1.22 times the sum of their covalent radii plus 0.1 Å, and hollows of different stacking aren't told apart. Wavenumbers are with the slab held still, so by the reduced mass the stretch of a bond to one of its atoms is too low, by up to about half where that atom is much the lighter.", "search": "The learned potential PET-MAD relaxed 40 starts, which were made by docking it at random sites. It then tried 16 changes to the lowest. Another learned potential relaxed 96 more starts. DFT relaxed 5 of the proposed structures.", "known_errors": ["Against 9 binding energies of H, O and small molecules on Ru, Rh and Ir, derived from measurements, the mean absolute error was 0.33 eV (29% of the mean size) in rev-vdW-DF2, 0.49 (43%) in r²SCAN+rVV10, 0.33 (29%) in optB88-vdW and 0.29 (25%) in RPBE. In rev-vdW-DF2, all of them were too strong. RPBE's error is mostly that of NH₃ and two alkanes, which it binds too weakly or not at all. In rev-vdW-DF2, 7 differences between them of over 0.2 eV (0.61 on average) were 25% off, and 100% had the right sign. So rev-vdW-DF2 missed our pass mark (0.2 eV and 25%, with differences under 50% off and 85% right in sign). Trends between faces are barely tested. No measured case had a halogen, a precursor or a large ligand, or was on Mo or a compound.", "A random 75 early fragments were searched again, about three times as hard and from another seed. In rev-vdW-DF2 that found a state over 0.1 eV lower (3% of a mean formation energy) in 6 of them, by at most 0.8 eV. The larger ones among them had had about 50 to 65 starts on PET-MAD, where later ones have 112."], "formation_energy_eV": {"reaction": "2 CH4(g) → CH3CH* + 2 H2(g)", "rev-vdW-DF2": 0.91, "r²SCAN+rVV10": 1.09, "optB88-vdW": 0.83, "RPBE": 1.41, "range": "0.58 eV, 55% of their mean size (0.26 eV without RPBE)", "signs": "agree"}, "in_rev-vdW-DF2": {"bonded": "C to 2 Al", "bonds_to_the_slab_Å": {"C1–Al(s)": [2.03, 2.04]}, "own_bonds_Å": {"C1–H2": 1.11, "C1–C3": 1.52, "C3–H4": 1.1, "C3–H5": 1.1, "C3–H6": 1.11}, "bader_charge_e": -1.31, "bader_charges_e": {"C1": -1.24, "H2": -0.03, "C3": 0.03, "H4": -0.01, "H5": -0.01, "H6": -0.05}, "work_function_eV": {"clean": 3.87, "with_it": 3.98}, "largest_move_of_a_slab_atom_Å": 0.52, "wavenumbers_cm-1": "93 135 224 273 392 449 743 907 1000 1004 1192 1347 1417 1436 2856 2890 2921 2941", "poses_and_their_eV_above_it_on_the_structures_mesh": [["C to 2 Al", 0.0], ["C to 2 Al", 0.21], ["C to 2 Al", 0.25], ["C to 3 Al; H to 1 Al", 0.6]], "structure_Å": "C1 0.00 0.00 1.82; H2 0.97 0.29 2.27; C3 -1.04 -0.25 2.90; H4 -1.23 0.65 3.52; H5 -0.75 -1.06 3.58; H6 -2.02 -0.54 2.47; Al(s) 0.29 -1.33 0.31; Al(s) -0.39 1.27 0.27"}, "run_times": ["a search for a fragment's poses with the learned potential PET-MAD (96 atoms): 195 s on 16 vCPUs (Intel Xeon).", "relaxations with a learned potential, and not DFT (96 atoms): 10 s on one shared H100.", "rev-vdW-DF2 relaxation of a slab, 6 runs (90 to 96 atoms): 31 to 110 s each on 16 vCPUs (AMD EPYC, Intel Xeon).", "rev-vdW-DF2 single point on a slab, with a search for lower electronic states, 3 runs (90 to 96 atoms): 43 to 650 s each on 16 vCPUs (AMD EPYC, Intel Xeon).", "r²SCAN+rVV10 single point on a slab, with a search for lower electronic states, 2 runs (90 to 96 atoms): 135 to 280 s each on 16 vCPUs (AMD EPYC, Intel Xeon).", "optB88-vdW single point on a slab, with a search for lower electronic states, 2 runs (90 to 96 atoms): 32 to 43 s each on 16 vCPUs (AMD EPYC).", "RPBE single point on a slab, with a search for lower electronic states, 2 runs (90 to 96 atoms): 42 to 88 s each on 16 vCPUs (AMD EPYC, Intel Xeon).", "rev-vdW-DF2 force constants of an adsorbate by finite differences in the DFT code (96 atoms): 676 s on 16 vCPUs (AMD EPYC)."]}